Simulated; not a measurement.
{"film": "organosilicate glass (SiCOH) with one methyl group to three Si", "gas": "CO", "method": "Plane-wave PAW DFT in VASP 6.6.1, at Γ, in fixed periodic cells with one neutral molecule or atom of the gas. The learned potential PET-MAD-S 1.6, with D3, proposed the sites and paths, and chose the optimiser's steps. Any structure here was then relaxed on r²SCAN+rVV10's own forces, with a cutoff of 400 eV and VASP's standard PAW datasets for most non-metals. Those settings also gave the vibrations, and leave multiple bonds such as N₂'s about 1% too long. Energies are single points at those structures, with more accurate datasets and a cutoff of 600 eV, in r²SCAN+rVV10, rev-vdW-DF2, PBE0-D3(BJ) and r²SCAN. The last lacks long-range dispersion, and any of them may prefer another site or path than the first's. Spin is assumed to be absent. Energies have no zero-point or thermal term, unless they say so.", "cells": "The film is modelled by 5 periodic cells, with no surface, which were chosen from 12 for a low energy and a wide gap. Each was built from chosen groups, with no dangling bond, by Wooten, Winer and Weaire's bond switching on our own rough springs, at a chosen 1.72 g/cm³, so its chemistry is assumed, and a deposited film has more defects. The learned potential PET-MAD-S 1.6 then relaxed each, with or without a brief anneal, and kept whichever of 60 or more local disturbances lowered it, and r²SCAN+rVV10 relaxed it to zero stress. This case tried 5 of them, with their atoms relaxed again in VASP.", "check_against_measurements": "This case has no verdict of its own. r²SCAN+rVV10's medians, with zero-point energy, were compared with measurements by marks that were set beforehand. Plain, melt-quenched amorphous SiO₂ passes, against silica glass. For He, Ne, H₂, O₂, Ar and N₂ the barriers to diffusion are off by 0.11 eV (14%) on average, and the permeabilities, at 200 to 1,000 °C, by a factor of 5. With Kr too, the permeabilities' activation energies are off by 0.16 eV (19%). Ar's barriers are too high, and O₂'s and N₂'s too low. SiO₂ of ordinary density that was built by bond switching is too open: its permeabilities are about 30 times too high, and their activation energies just miss their mark of 25%. A looser set of four barriers to diffusion, whose real films may differ from these cells, is off by 44%, and misses its mark of 35%. He's in amorphous ZrSiO₄ is within 1%, and water's is too low by under 10% in SiO₂ and by about a quarter in porous SiCOH, but H₂'s in hydrogenated carbon is six times too high. Against membranes that probably have pores or defects, with no mark, the activation energies of He and H₂ in SiC:H are six to eight times too high, and in the most methylated SiCOH, He's is about 20% too high and CO₂'s a third of the measured one. So a deposited film may pass a gas far more easily than these cells do.", "known_errors": "These are of the barrier to permeation in r²SCAN+rVV10, with percentages of the values' mean size. A case's cells scatter by 0.42 eV (37%) on average, as a standard deviation, so a median of five is itself rough. In cells of 22 films, nearly all of light elements, eight k-points or single points in a second code (our DFT code) each moved it by under 0.01 eV (under 1%) on average. Relaxing at the final settings moved it by 0.02 eV (1%), mostly through one cell that fell by a fifth. In the learned potential, eight copies of the cell with one molecule lowered it by 0.04 eV (3%) on average, and by up to 0.12 eV, in the 20 that converged. A harder search from another seed gave the same value, to 0.03 eV, in 24 of 28 cells, a lower one in two, a higher one in one, and no path in one. ", "film_alone": {"atoms_in_a_cell": {"Si": 30, "C": 10, "O": 55, "H": 30}, "density_g_per_cm3": 1.81, "median_gap_at_Γ_eV": {"r²SCAN+rVV10": 6.2, "rev-vdW-DF2": 5.37, "PBE0-D3(BJ)": 8.0, "r²SCAN": 6.34}}, "definitions": "A cell's path is the lowest that was found on which the gas can go on without end, in any one direction, through the periodic film. A window is a narrow place between two voids, and a top is a maximum of the energy along a path. The barrier to permeation is the highest top's energy minus the free gas's, and is negative where the whole path lies below that. The barrier to diffusion is that top's energy minus the cell's lowest site's, for a gas that has come to equilibrium among the sites. The gas has to stay whole, with no new covalent bond, though it may bind to a metal's ion, and H₂O, NH₃, HF and H₂ to any cation. Nothing here includes pinholes, cracks, grain boundaries, pores wider than a cell or transport after a reaction, any of which can carry far more in a real film. The potential searched the windows, dropping any hop in which the gas reacts, and it alone shows that a path joins up. DFT converged those of its tops that could be the highest, and their rivals, and then relaxed to both sides of the highest. A ring is a loop of the film's bonds at that top. The gas is followed in straight lines from the top to the minima on both sides, and may cross the smallest ring well before or after the top, which counts only if that ring is still whole. A larger ring is also named if one was found around the gas at the top. A top's lowest vibration is taken for the one along the path, and is left out. The gas's vibrations are harmonic, with the film held. One whose force constant is negative or under 0.05 eV/Å² is listed as soft, and is raised to that wherever it's used. The film's strain energy is that of its atoms as they stand, with the gas taken away, minus the relaxed film's. Two of the film's atoms count as bonded up to 0.33 Å beyond their covalent radii's sum, but not a metal to a metal, Si or Ge, nor two cations that only share an edge. A bond is listed as broken or made only if their distance also changes by more than 0.5 Å.", "cells_with_a_value": 5, "doubts": ["Some of these results are doubtful; see the notes after them."], "median_barrier_to_permeation_eV": {"r²SCAN+rVV10": 0.37, "rev-vdW-DF2": 0.48, "PBE0-D3(BJ)": 0.45, "r²SCAN": 0.61}, "methods_with_dispersion_agree_on_that": {"on_the_sign": true, "spread_eV": 0.11, "as_a_percent_of_r²SCAN+rVV10's": 30}, "median_barrier_to_diffusion_eV": {"r²SCAN+rVV10": 0.66, "rev-vdW-DF2": 0.78, "PBE0-D3(BJ)": 0.77, "r²SCAN": 0.72}, "r²SCAN+rVV10's_medians_with_the_gas's_zero-point_energy_eV": {"permeation": 0.41, "diffusion": 0.68}, "rough_permeability": {"about": "By transition-state theory at each cell's highest top alone: (kT/h) × (q_top/q_gas) × exp(−E/kT) × L²/(3V) ÷ RT. E is the barrier to permeation with no zero-point energy, L the path's repeat and V the cell's volume. q_top is the partition function of the gas's vibrations there, less the lowest, and q_gas the free ideal gas's in a unit volume, both from the bottoms of their wells. Every method takes r²SCAN+rVV10's vibrations. For a dilute gas, the flux through a film is this times the difference in pressure, divided by the thickness. It leaves out other paths and tops, tunnelling, the film's own motion and any change in the film on heating. It's therefore uncertain by a power of ten at best, and by many where the barrier is high, the film is cold or the cells differ.", "median_log10_of_mol_per_m_s_Pa": {"25 °C": {"r²SCAN+rVV10": -21.9, "rev-vdW-DF2": -23.7, "PBE0-D3(BJ)": -23.3, "r²SCAN": -26.0}, "200 °C": {"r²SCAN+rVV10": -19.3, "rev-vdW-DF2": -20.4, "PBE0-D3(BJ)": -20.1, "r²SCAN": -21.8}, "400 °C": {"r²SCAN+rVV10": -17.9, "rev-vdW-DF2": -18.6, "PBE0-D3(BJ)": -18.4, "r²SCAN": -19.7}}, "r²SCAN+rVV10's_in_each_cell": {"25 °C": [-21.0, -15.1, -24.6, -21.9, -22.8], "200 °C": [-18.9, -14.7, -21.1, -19.3, -19.7], "400 °C": [-17.7, -14.5, -19.2, -17.9, -18.1]}}, "by_cell": {"cell 1": {"search": "The potential tried 74 windows and relaxed 54 hops among 73 sites, in 36,084 force calls. The path repeats after 12.1 Å. DFT was run at 4 of its 9 tops, and at 11 of rival paths.", "highest_top": {"energy_above_the_free_gas_eV": {"r²SCAN+rVV10": 0.29, "rev-vdW-DF2": 0.35, "PBE0-D3(BJ)": 0.34, "r²SCAN": 0.51}, "r²SCAN+rVV10": {"it_is": "a converged saddle", "zero-point_energy_above_the_free_gas's_eV": 0.04, "gas's_wavenumbers_per_cm": [140, 160, 170, 270, 2160], "gas's_bonds_Å": [1.139], "nearest_contacts_Å": "O···H 2.33, O···H 2.50, C···O 2.59, C···H 2.68, O···H 2.69, C···O 2.75", "gas's_Bader_charge": -0.02, "from_its_centre_to_the_untouched_film's_nearest_atom_Å": 1.68, "film's_largest_move_Å": "H 1.15", "film's_strain_energy_eV": 0.25, "film's_bonds_changed": "none", "gas's_atoms_from_its_centre_Å": "O 0.01 -0.24 -0.42; C -0.01 0.32 0.57", "film's_atoms_within_4_Å_of_that_centre": "H 0.18 1.84 -1.80; H -1.38 -1.98 -1.14; O 2.52 -0.11 0.93; H -1.97 1.93 -0.56; O -2.48 -0.67 1.29; O 1.07 -2.23 1.59; H -1.11 0.90 -2.58; H -1.52 2.49 1.07; C -0.27 1.58 -2.76; C -2.35 2.15 0.44; Si 2.53 -1.55 1.65; C -2.28 -2.51 -0.82; Si -2.54 -2.27 0.98; Si 3.30 1.22 0.44; Si -3.28 0.74 1.15; O 3.21 1.41 -1.18; O 2.61 2.50 1.15; O -1.41 -3.04 1.85"}}, "barrier_to_diffusion_eV": {"r²SCAN+rVV10": 0.54, "rev-vdW-DF2": 0.57, "PBE0-D3(BJ)": 0.59, "r²SCAN": 0.58}, "the_step_across_that_top_in_r²SCAN+rVV10": {"gas's_move_Å": 5.2, "film's_largest_move_Å": 1.0, "smallest_ring_found_that_the_gas_passes_through": "Si₁₂O₁₂", "top_above_the_minima_on_its_two_sides,_at_the_relaxations'_settings_eV": [0.29, 0.38]}}, "cell 2": {"search": "The potential tried 72 windows and relaxed 66 hops among 52 sites, in 26,027 force calls. The path repeats after 12.1 Å. DFT was run at 3 of its 4 tops, and at 6 of rival paths.", "highest_top": {"energy_above_the_free_gas_eV": {"r²SCAN+rVV10": 0.0, "rev-vdW-DF2": 0.05, "PBE0-D3(BJ)": 0.0, "r²SCAN": 0.16}, "r²SCAN+rVV10": {"it_is": "the highest of a few structures that were relaxed across the path, as no saddle converged near the proposed one", "zero-point_energy_above_the_free_gas's_eV": 0.02, "gas's_wavenumbers_per_cm": [60, 80, 120, 140, 2180], "gas's_bonds_Å": [1.137], "nearest_contacts_Å": "O···H 2.46, O···H 2.62, O···H 2.78, C···H 2.89, O···H 2.95, C···H 2.95", "gas's_Bader_charge": -0.01, "from_its_centre_to_the_untouched_film's_nearest_atom_Å": 1.78, "film's_largest_move_Å": "H 1.56", "film's_strain_energy_eV": 0.11, "film's_bonds_changed": "none", "gas's_atoms_from_its_centre_Å": "O 0.30 0.20 0.32; C -0.41 -0.27 -0.43", "film's_atoms_within_4_Å_of_that_centre": "H 0.27 -1.71 1.86; H 1.90 0.98 -1.60; H -1.07 2.53 -0.36; H 0.56 2.09 -1.94; H -1.40 -2.20 1.48; H -1.03 -0.02 2.95; H -1.86 1.34 2.15; C 1.42 1.59 -2.38; C -0.44 -2.54 1.88; H 0.80 -1.88 -2.59; H -2.75 1.98 -0.24; H 1.07 0.91 -3.16; C -2.09 2.71 -0.72; C -1.74 0.81 3.10; H 3.30 1.03 1.29; H -2.10 2.53 -1.80"}}, "barrier_to_diffusion_eV": {"r²SCAN+rVV10": 0.25, "rev-vdW-DF2": 0.26, "PBE0-D3(BJ)": 0.24, "r²SCAN": 0.22}, "the_step_across_that_top_in_r²SCAN+rVV10": {"gas's_move_Å": 0.1, "film's_largest_move_Å": 0.1, "top_above_the_minima_on_its_two_sides,_at_the_relaxations'_settings_eV": [0.25, 0.25]}}, "cell 3": {"search": "The potential tried 74 windows and relaxed 51 hops among 94 sites, in 36,530 force calls. The path repeats after 12.2 Å. DFT was run at 2 of its 5 tops, and at 6 of rival paths.", "highest_top": {"energy_above_the_free_gas_eV": {"r²SCAN+rVV10": 0.51, "rev-vdW-DF2": 0.59, "PBE0-D3(BJ)": 0.53, "r²SCAN": 0.73}, "r²SCAN+rVV10": {"it_is": "a converged saddle", "zero-point_energy_above_the_free_gas's_eV": 0.04, "gas's_wavenumbers_per_cm": [90, 140, 190, 280, 2140], "gas's_bonds_Å": [1.141], "nearest_contacts_Å": "O···H 2.29, O···H 2.43, C···H 2.52, C···O 2.52, C···H 2.55, C···H 2.92", "gas's_Bader_charge": -0.03, "from_its_centre_to_the_untouched_film's_nearest_atom_Å": 1.73, "film's_largest_move_Å": "H 1.13", "film's_strain_energy_eV": 0.4, "film's_bonds_changed": "none", "gas's_atoms_from_its_centre_Å": "O -0.43 -0.24 0.00; C 0.57 0.32 0.00", "film's_atoms_within_4_Å_of_that_centre": "H 0.65 -1.31 -1.72; H -0.75 1.75 -1.60; O 0.26 1.25 2.33; H -2.39 -0.38 1.43; H 2.35 -0.95 -1.32; C 1.68 -1.50 -1.99; H 0.84 2.43 -1.99; C -0.24 2.62 -2.03; Si -1.33 1.49 2.68; O 1.95 -0.81 2.61; C -2.35 -0.02 2.46; O -3.28 -0.06 -1.20; H -1.91 -2.83 -1.01; Si 1.44 0.62 3.23; H 1.87 -2.57 -1.86; H -1.95 -0.83 3.07; O -1.82 2.75 1.79; O -1.81 -0.88 -3.31"}}, "barrier_to_diffusion_eV": {"r²SCAN+rVV10": 0.79, "rev-vdW-DF2": 0.87, "PBE0-D3(BJ)": 0.82, "r²SCAN": 0.83}, "the_step_across_that_top_in_r²SCAN+rVV10": {"gas's_move_Å": 7.9, "film's_largest_move_Å": 0.4, "smallest_ring_found_that_the_gas_passes_through": "Si₁₁O₁₁", "top_above_the_minima_on_its_two_sides,_at_the_relaxations'_settings_eV": [0.6, 0.78]}}, "cell 4": {"search": "The potential tried 74 windows and relaxed 46 hops among 77 sites, in 34,174 force calls. The path repeats after 16.9 Å. DFT was run at 1 of its 5 tops, and at 6 of rival paths.", "highest_top": {"energy_above_the_free_gas_eV": {"r²SCAN+rVV10": 0.37, "rev-vdW-DF2": 0.48, "PBE0-D3(BJ)": 0.45, "r²SCAN": 0.61}, "r²SCAN+rVV10": {"zero-point_energy_above_the_free_gas's_eV": 0.04, "gas's_wavenumbers_per_cm": [120, 140, 170, 210, 2170], "gas's_bonds_Å": [1.137], "nearest_contacts_Å": "O···H 2.41, C···H 2.44, C···H 2.68, C···H 2.75, O···H 2.85, O···O 2.91", "gas's_Bader_charge": -0.02, "from_its_centre_to_the_untouched_film's_nearest_atom_Å": 1.69, "film's_largest_move_Å": "H 1.83", "film's_strain_energy_eV": 0.4, "film's_bonds_changed": "none", "gas's_atoms_from_its_centre_Å": "O -0.40 -0.08 -0.27; C 0.53 0.11 0.35", "film's_atoms_within_4_Å_of_that_centre": "H 0.88 -0.11 -2.31; H 2.13 0.74 -1.38; H -0.55 2.63 0.16; H -1.50 1.90 1.46; H 2.27 -1.64 -0.69; O -0.08 -2.64 1.31; C 1.80 0.46 -2.38; C -0.83 2.73 1.21; O -0.78 -0.68 2.93; H 0.99 -2.48 -1.59; O -2.46 -1.58 1.15; Si -1.28 -1.99 2.15; C 1.80 -2.61 -0.87; O -3.26 0.47 -0.31; O 0.82 1.36 3.18; Si 1.22 -3.38 0.69; Si 0.62 2.75 2.35; Si -3.55 -1.07 0.10; H 2.56 -0.22 -2.79; Si 0.22 0.08 3.94"}}, "barrier_to_diffusion_eV": {"r²SCAN+rVV10": 0.66, "rev-vdW-DF2": 0.78, "PBE0-D3(BJ)": 0.77, "r²SCAN": 0.72}, "the_step_across_that_top_in_r²SCAN+rVV10": {"gas's_move_Å": 7.2, "film's_largest_move_Å": 1.9, "smallest_ring_found_that_the_gas_passes_through": "Si₈O₈", "top_above_the_minima_on_its_two_sides,_at_the_relaxations'_settings_eV": [0.64, 0.55]}}, "cell 5": {"search": "The potential tried 75 windows and relaxed 115 hops among 91 sites, in 69,217 force calls. The path repeats after 16.6 Å. DFT was run at 5 of its 6 tops, and at 11 of rival paths.", "highest_top": {"energy_above_the_free_gas_eV": {"r²SCAN+rVV10": 0.45, "rev-vdW-DF2": 0.66, "PBE0-D3(BJ)": 0.5, "r²SCAN": 0.7}, "r²SCAN+rVV10": {"it_is": "a converged saddle", "zero-point_energy_above_the_free_gas's_eV": 0.03, "gas's_wavenumbers_per_cm": [90, 110, 130, 220, 2180], "gas's_bonds_Å": [1.135], "nearest_contacts_Å": "C···H 2.41, O···H 2.42, C···H 2.53, C···H 2.84, O···H 2.84, O···O 2.89", "gas's_Bader_charge": -0.01, "from_its_centre_to_the_untouched_film's_nearest_atom_Å": 0.71, "film's_largest_move_Å": "H 2.50", "film's_strain_energy_eV": 0.5, "film's_bonds_changed": "none", "gas's_atoms_from_its_centre_Å": "O 0.03 0.15 -0.46; C -0.04 -0.20 0.62", "film's_atoms_within_4_Å_of_that_centre": "H 2.23 0.36 -1.46; H -1.31 1.39 1.91; H -2.00 1.95 0.37; H 0.72 -2.59 0.96; O -1.02 -2.09 -2.00; O 1.87 2.26 0.99; H -1.02 -2.85 0.85; C -0.05 -3.18 0.47; C -2.08 2.02 1.46; O -1.01 0.26 -3.16; Si 0.09 -3.07 -1.36; O 0.18 2.45 -2.29; C 3.17 0.69 -1.01; O 0.99 0.96 3.16; O 1.59 -2.55 -1.75; H 3.50 -0.08 -0.30; Si -1.85 -1.11 -2.98; H -3.00 -2.28 0.19; Si 3.00 2.34 -0.22; Si 1.60 2.35 2.56; O 0.80 -1.74 3.38; Si -0.33 1.64 -3.59; O -3.22 -0.74 -2.20; H -1.87 3.05 1.75; Si 1.71 -0.42 3.58"}}, "barrier_to_diffusion_eV": {"r²SCAN+rVV10": 0.7, "rev-vdW-DF2": 0.91, "PBE0-D3(BJ)": 0.77, "r²SCAN": 0.76}, "the_step_across_that_top_in_r²SCAN+rVV10": {"gas's_move_Å": 0.7, "film's_largest_move_Å": 0.8, "top_above_the_minima_on_its_two_sides,_at_the_relaxations'_settings_eV": [0.09, 0.08]}}}, "notes_on_the_results": {"doubts": ["Across cell 2's highest top the gas's centre moves only 0.1 Å, so there it only turns or shifts, and a lower path may avoid that.", "In cell 4, 1 of r²SCAN+rVV10's relaxations to a site didn't converge, so a lower site may have been missed.", "Across cell 5's highest top the gas's centre moves only 0.7 Å, so there it only turns or shifts, and a lower path may avoid that.", "The search in cell 5 stopped at its limit, so a lower path is more likely to have been missed there."]}, "run_times": ["r²SCAN+rVV10 relaxation and vibrations of the free gas, in VASP (2 atoms): 667 s on 16 vCPUs (AMD EPYC).", "single points in r²SCAN+rVV10, then rev-vdW-DF2, then r²SCAN, then PBE0-D3(BJ), in VASP, 16 runs (2 to 127 atoms): 187 to 1,964 s each on 16 vCPUs (AMD EPYC, Intel Xeon).", "r²SCAN+rVV10 relaxation of the film alone, in VASP, 10 runs (125 atoms): 247 to 1,303 s each on 16 vCPUs (AMD EPYC, Intel Xeon).", "the search for sites and paths with the learned potential PET-MAD-S 1.6, 5 runs (127 atoms): 4,851 to 10,535 s each on 16 vCPUs (AMD EPYC).", "r²SCAN+rVV10 relaxation of the gas at a site, in VASP, 20 runs (127 atoms): 212 to 2,555 s each on 16 vCPUs (AMD EPYC, Intel Xeon).", "r²SCAN+rVV10 search for the saddle at a top, in VASP, 56 runs (127 atoms): 331 to 2,485 s each on 16 vCPUs (AMD EPYC, Intel Xeon).", "r²SCAN+rVV10 relaxations from both sides of the highest top, in VASP, 7 runs (127 atoms): 673 to 2,596 s each on 16 vCPUs (AMD EPYC, Intel Xeon).", "single points in r²SCAN+rVV10, in VASP, 10 runs (125 atoms): 229 to 524 s each on 16 vCPUs (AMD EPYC, Intel Xeon).", "r²SCAN+rVV10 vibrations of the gas in the held film, in VASP, 10 runs (127 atoms): 641 to 1,052 s each on 16 vCPUs (AMD EPYC, Intel Xeon)."]}